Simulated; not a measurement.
{"formula": "CsCoCrCl6", "space_group": "C2", "property": "effective masses", "method": {"name": "r²SCAN+U+rVV10 without spin–orbit coupling or phonons, as the bare bands' conductivity masses, averaged over each edge's carriers at 300 K", "program": "The DFT code and BoltzTraP2 26.3.1"}, "notes": ["A carrier's mass is the harmonic mean over directions.", "The distance to the next band is the least at one k-point, among the states within 0.1 eV of the edge.", "A density-of-states mass is that of one band with both spins which would hold as many carriers.", "The moments are held in their order, which a real crystal may have lost at 300 K. Another order, even of nearly the same energy, can halve or double a heavy mass.", "These masses can depend strongly on the U, and with the same U two codes differed by a quarter in one of our tests. Real carriers in such a crystal may hop as small polarons, which are left out.", "Coordinates of k are in the reciprocal axes of the conventional cell.", "The remaining notes are on the crystal's structure and ground state.", "The crystal's structure is within 0.1 Å of space group P312.", "In our tests on five chlorides and bromides, the gap in r²SCAN with a U was up to 1.5 eV too narrow.", "r²SCAN+U+rVV10 can choose the wrong magnetic order, or give one to a crystal that really has none.", "With a U, an order of the d orbitals can distort a crystal far more than it really does."], "caution": "Some of these results are doubtful; see the notes after them.", "structure": {"cell": {"a": 6.183, "b": 10.757, "c": 7.829, "beta": 90.01}, "sites": [["Cs", "2a", 0, 0, 0], ["Co", "2b", 0, 0.3326, 0.5], ["Cr", "2b", 0, 0.6657, 0.5], ["Cl", "4c", 0.1319, 0.5044, 0.6752], ["Cl", "4c", 0.1729, 0.815, 0.674], ["Cl", "4c", 0.188, 0.1782, 0.6724]], "relaxed_in": "r²SCAN+U+rVV10 (U = 2.3 eV on Co and 1 eV on Cr)", "starting_structure": "a calculated one from the Alexandria database"}, "values": {"electron_mass_mₑ": 19, "electron_masses_by_direction_mₑ": {"along a": 13, "along c": 24, "along b": 27}, "electron_density_of_states_mass_mₑ": 13, "effective_density_of_conduction_states_at_300_K_per_cm3": 1.2e+21, "conduction_bottom_at": "near k = (0.24, 0.62, 0.36)", "distance_to_the_next_conduction_band_of_its_spin_eV": 0.0, "distance_to_the_conduction_bottom_of_the_other_spin_eV": 1.22, "hole_mass_mₑ": 9.4, "hole_masses_by_direction_mₑ": {"at 5° from a": 5.9, "along b": 9.1, "at 5° from the normal to the ab plane": 25}, "hole_density_of_states_mass_mₑ": 8.5, "effective_density_of_valence_states_at_300_K_per_cm3": 6.2e+20, "valence_top_at": "zone-boundary point k = (0, 1, 0)", "distance_to_the_next_valence_band_of_its_spin_eV": 0.02, "distance_to_the_valence_top_of_the_other_spin_eV": 0.01}, "ground_state": {"method": "r²SCAN+U+rVV10", "program": "dft", "energy_above_hull_meV_per_atom": 45, "magnetic_order": "ferrimagnetic"}, "notes_on_the_results": {"notes": ["HSE06 puts the valence top at Γ, so the holes' masses may differ from these.", "The remaining notes are on the crystal's structure and ground state.", "The crystal's relaxation began in space group P312 with 9 atoms in the primitive cell, and didn't keep that symmetry."], "on_the_method": {"known_error": "We have no test on magnets or on bands as narrow as its electrons' and holes', whose masses depend strongly on the functional and the U, and whose real carriers often hop as small polarons."}}, "run_times": {"this_property": ["r²SCAN+U+rVV10 single point with band energies, 6 runs (9 atoms, 144 k-points, spin-polarised): from 17 s (bands at 25 k-points) to 65 s (bands at 320 k-points) on 16 vCPUs (Intel Xeon), summing to 3.6 min.", "BoltzTraP2, band interpolation and Boltzmann transport (9 atoms, 8 bands, 355 irreducible k-points): 8 s on 4 vCPUs (AMD EPYC).", "Together these used 58 vCPU-minutes."]}}